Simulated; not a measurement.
{"subject": "A step of wet etching: the In–N bond of In(OH)₂(H₂O)–NH₂, attacked in water by HBr, with 3 further water molecules", "context": "The cluster is a free molecule that stands for one site of InN, with no lattice to hold it. A metal starts with at most four neighbours here, fewer than it has in many solids, and so may react far more easily than its film. Its levels include its uptake of water, which is taken to be fast, so they aren't like for like with a nonmetal's. It can take up only the case's own few waters, which it shares with any second metal, so it may still have too few. The etchant is met in hydrobromic acid. Clusters and etchants are crossed systematically, so this needn't be a workable etch, and one step's rate isn't a film's etch rate.", "cluster_smiles": "[OH][In:1]([OH])(<-[OH2])[NH2:2]", "etchant_smiles": "[BrH:3]", "numbered_atoms": "1 is the centre, 2 leaves it, and 3 or an atom like it attacks. Protons on N, O, S and halogens are free to move, so the names are of the starting forms.", "total_charge": 0, "method": {"search": "A learned potential (OrbMol-v2), with a correction for the solvent that we fitted to DFT, searched at random for the complexes, intermediates and saddles, with protons passing directly or by way of the other molecules. It kept only paths on which the named etchant breaks the named bond, though a water may bind the centre too, and which leave the cluster's other bonds whole. So an attack by another of the molecules, on another bond or on a capping group may be faster. Most of that search ran on a quicker network that we taught to copy the potential, which then refined the lowest. A second search tried more of the waters on each metal, and other ways of sharing them and their protons, at the minima and saddles of the likelier paths, and a third did so again at those that then seemed to decide the barrier. DFT converged those that seemed clearly lower, and ωB97M-V chose among them. B3LYP-D4 binds each of a metal's ligands about 10 kJ/mol more weakly than ωB97M-V. That, and its liking for H₃O⁺, were then allowed for in choosing those forms, the paths and the side wells. All structures are closed shells, so no path by way of radicals, or of the solid's own electrons and holes, was searched.", "structures_and_vibrations": "B3LYP-D4 in PySCF, in a C-PCM continuum of water with SMD's radii (but at least 2 Å for metals), then converged the lowest candidates, followed each saddle downhill to both its ends by relaxations in short steps, and gave the vibrations, by differences of its forces. Its basis is def2-SVP on H to F, and def2-TZVP on heavier atoms without the main groups' f functions, with diffuse functions on N, chalcogens and halogens. Every structure, vibration and energy here is from DFT or beyond. ", "energies": "Final energies are single points by PySCF, in the def2-TZVPD basis with density fitting, in SMD's continuum of water at 25 °C, with SMD18's radii for Br and I and at least 2 Å for each metal. Elements past Kr have def2's scalar-relativistic core potentials, and there is no other relativity, no spin–orbit coupling and no counterpoise correction. The second continuum is C-PCM, with 1.2 times the van der Waals radii (1.32 Å for H, and at least 2.4 Å for metals) and no surface tensions. The values in a vacuum are on the same structures. There most ions with two or more negative charges don't bind their last electrons, which only the basis holds in. CCSD(T) is a composite estimate of its basis limit in a vacuum, with ωB97M-V's solvation energy added: Hartree–Fock in quadruple zeta, MP2's correlation extrapolated from triple and quadruple zeta (both by PySCF), and Psi4's DLPNO-CCSD(T) less its local MP2 in triple zeta, with its normal cut-offs, but for a tight one on pairs and looser ones on triples. The bases are jun-cc-pV(n+d)Z for H, B to F and Al to Cl, cc-pwCVnZ for the d block, and aug-cc-pwCVnZ less its highest diffuse shell for the heavier p block, with core potentials from Cu on. The d block's outer cores and the heavier p block's d shells are correlated, and other cores are frozen. On 14 small reactions of ours, the local approximation was 0.014 eV (0.6% of their mean size) from canonical CCSD(T) on average, and at most 0.04 eV (3%), and bound every complex a little too weakly.", "charges_and_bond_orders": "Charges, Wiberg's bond orders (both in intrinsic atomic orbitals) and frontier levels are ωB97M-V's in SMD. Atoms are numbered by their lines in that point's own structure, and angles are in degrees.", "free_energies": "A free energy adds to each method's energy the zero-point and thermal terms of a rigid rotor and harmonic oscillator, with Grimme's free-rotor entropy for soft modes, at 1 mol/L. Each state is the lowest arrangement that was found for it, with no symmetry number or entropy of conformers, so values are for one bond. Changes of conformer and of hydrogen bonds, the moves of protons away from an intermediate's centre or within the reactants' and products' complexes, and a metal's uptake of water are all taken to be fast.", "barriers_and_rates": "The barrier is the largest rise in free energy along the path, from the separate reactants, their complex, or any intermediate that is reached before that rise's top. B3LYP-D4, with estimated thermal terms, judges which minima off the path are so reached. But where such a minimum seemed deep enough to raise the barrier, and its way in lay within about 30 kJ/mol of that top, ωB97M-V at 25 °C settles it for all methods. Every method's barrier is along the path that is lowest by ωB97M-V, which needn't be its own lowest. Rates are Eyring's, with no tunnelling or recrossing. The continuum is that of pure water at 25 °C at every temperature, which is a rough stand-in for a hot or concentrated bath, and its own entropy is counted in the energy. Bringing molecules together costs a gas's entropy here, so a barrier from the separate reactants probably grows too fast with temperature, by roughly 15 kJ/mol in 100 K, and these rates give no reliable activation energy."}, "known_errors": "These calculations missed their check against measurements, in every method. On 31 measured rates of molecules in water, ωB97M-V's barriers are 13 kJ/mol (17%) off on average, which is over a hundredfold in rate. It orders 49 of 53 clearly different pairs of molecules' rates rightly, but its differences are about as far off as the measured ones are large. Against 19 etch rates of Si, Ge and their compounds, each taken as one site's barrier, it's 27 kJ/mol (30%) off, and orders only 16 of 21 clear pairs rightly, so it doesn't predict selectivities. Its 22 activation energies are 30 kJ/mol (51%) too low on average. No molecule tested an oxidation, fluoride's attack on Si, or any bond of Si or Ge but Si–O, and nothing tested HfO₂, ZrO₂, a low-k film or any III–V compound but AlN. For metals, ωB97M-V's barriers are 15 kJ/mol (29%) too low on average for eight exchanges on dissolved Al and Ga. Against nine etch rates of metals' oxides they are 44 (54%) too low, and order only 8 of 14 clear pairs rightly. In our own tests, three new searches in place of the one, with an earlier and less thorough way of following them up, moved 102 barriers by 4 kJ/mol (6%) on average, 13 of them by over 10, and by at most 26. Converging and vibrating the structures again in a triple-zeta basis on every atom moved 21 smaller cases' barriers by 1.2 kJ/mol (1.4%) on average, and by at most 4. The forces leave out the grid's response. Adding it, on a finer grid, moved 34 structures' free energies by 0.3 kJ/mol on average (0.4% of a typical barrier), and by at most 3.", "separate_reactants": {"about": "The zero of every level is the cluster alone at 1 mol/L, and the etchant together with its waters at 1 mol/L, each in the continuum. That leaves out the coming together of Br⁻ and H₃O⁺ from a dilute bath, whose free energy is +25 kJ/mol by ωB97M-V at 1 mol/L, from three waters round each. The cluster's form has NH₃(In) and OH(In) in place of the named form's NH₂(In) and OH₂(In), since none was found that is clearly lower by ωB97M-V. Its metal has taken up no more water there, so the other levels include any that it then binds.", "cluster": {"centre": "In2", "centre's_charge": 1.64, "centre's_neighbours": [{"atoms": "In2–N1", "group": "NH₃, which leaves", "length_ang": 2.239, "bond_order": 0.36, "charge": -0.82, "hydrogen_bonds_accepted": 0}, {"atoms": "In2–O3", "group": "OH", "length_ang": 2.061, "bond_order": 0.58, "charge": -1.01, "hydrogen_bonds_accepted": 0, "angle_from_the_leaving_atom": 106}, {"atoms": "In2–O4", "group": "OH", "length_ang": 2.062, "bond_order": 0.59, "charge": -1.01, "hydrogen_bonds_accepted": 0, "angle_from_the_leaving_atom": 98}, {"atoms": "In2–O5", "group": "OH", "length_ang": 2.063, "bond_order": 0.58, "charge": -1.01, "hydrogen_bonds_accepted": 0, "angle_from_the_leaving_atom": 107}], "highest_filled_eV": -10.508, "lowest_empty_eV": 0.161}, "etchant_with_its_waters": {"molecules": "Br⁻ + H₃O⁺ + 2 H₂O", "highest_filled_eV": -9.061}}, "mechanism": "binding first: the metal takes a new group, beside its waters or in place of one, and the bond breaks afterwards", "lowest_path_found": [{"point": "the reactants' complex", "molecules": "InH₁₁NO₅⁺ + Br⁻ + H₂O", "free_energy_at_25_C_kJ_per_mol": {"ωB97M-V": -66.1, "PBE0-D3(BJ)": -52.8, "r²SCAN-D4": -65.3, "LC-ωPBE-D3(BJ)": -56.5, "ωB97M-V in C-PCM": -84.4}, "energy_without_thermal_terms_by_ωB97M-V_kJ_per_mol": -130.5, "centre": "In2", "centre's_charge": 1.58, "centre's_neighbours": [{"atoms": "In2–N5", "group": "NH₃, which leaves", "length_ang": 2.254, "bond_order": 0.35, "charge": -0.81, "hydrogen_bonds_accepted": 0}, {"atoms": "In2–O1", "group": "OH₂", "length_ang": 2.335, "bond_order": 0.24, "charge": -0.73, "hydrogen_bonds_accepted": 0, "angle_from_the_leaving_atom": 85}, {"atoms": "In2–O3", "group": "OH", "length_ang": 2.083, "bond_order": 0.56, "charge": -1.01, "hydrogen_bonds_accepted": 0, "angle_from_the_leaving_atom": 95}, {"atoms": "In2–O4", "group": "OH₂", "length_ang": 2.335, "bond_order": 0.24, "charge": -0.73, "hydrogen_bonds_accepted": 0, "angle_from_the_leaving_atom": 85}, {"atoms": "In2–O7", "group": "OH₂", "length_ang": 2.297, "bond_order": 0.28, "charge": -0.74, "hydrogen_bonds_accepted": 0, "angle_from_the_leaving_atom": 164}, {"atoms": "In2–O8", "group": "OH", "length_ang": 2.11, "bond_order": 0.49, "charge": -0.96, "hydrogen_bonds_accepted": 1, "angle_from_the_leaving_atom": 99}], "imaginary_modes_counted_as_real_per_cm": ["10i"]}, {"point": "saddle 1", "what": "Between the two ends of its descents, In2–Br6 forms.", "unstable_mode_per_cm": "43i", "that_mode_mostly_changes": ["In2–Br6"], "free_energy_at_25_C_kJ_per_mol": {"ωB97M-V": -47.5, "PBE0-D3(BJ)": -39.0, "r²SCAN-D4": -46.8, "LC-ωPBE-D3(BJ)": -38.7, "ωB97M-V in C-PCM": -69.7}, "energy_without_thermal_terms_by_ωB97M-V_kJ_per_mol": -119.1, "centre": "In2", "centre's_charge": 1.54, "centre's_neighbours": [{"atoms": "In2–N5", "group": "NH₃, which leaves", "length_ang": 2.222, "bond_order": 0.38, "charge": -0.81, "hydrogen_bonds_accepted": 0}, {"atoms": "In2–O1", "group": "OH₂", "length_ang": 2.283, "bond_order": 0.29, "charge": -0.76, "hydrogen_bonds_accepted": 0, "angle_from_the_leaving_atom": 87}, {"atoms": "In2–O3", "group": "OH", "length_ang": 2.068, "bond_order": 0.55, "charge": -0.94, "hydrogen_bonds_accepted": 1, "angle_from_the_leaving_atom": 108}, {"atoms": "In2–O4", "group": "OH₂", "length_ang": 2.353, "bond_order": 0.23, "charge": -0.73, "hydrogen_bonds_accepted": 0, "angle_from_the_leaving_atom": 84}, {"atoms": "In2–Br6", "group": "Br", "length_ang": 3.386, "bond_order": 0.22, "charge": -0.76, "hydrogen_bonds_accepted": 3, "angle_from_the_leaving_atom": 150}, {"atoms": "In2–O9", "group": "OH", "length_ang": 2.067, "bond_order": 0.55, "charge": -0.94, "hydrogen_bonds_accepted": 1, "angle_from_the_leaving_atom": 109}]}, {"point": "intermediate 1", "what": "an intermediate with the bond whole, and a new group other than water on the metal", "molecules": "InH₉NO₄Br + 2 H₂O", "free_energy_at_25_C_kJ_per_mol": {"ωB97M-V": -78.6, "PBE0-D3(BJ)": -68.3, "r²SCAN-D4": -81.2, "LC-ωPBE-D3(BJ)": -70.2, "ωB97M-V in C-PCM": -101.5}, "energy_without_thermal_terms_by_ωB97M-V_kJ_per_mol": -144.9, "centre": "In2", "centre's_charge": 1.4, "centre's_neighbours": [{"atoms": "In2–N5", "group": "NH₃, which leaves", "length_ang": 2.289, "bond_order": 0.32, "charge": -0.81, "hydrogen_bonds_accepted": 0}, {"atoms": "In2–O4", "group": "OH", "length_ang": 2.118, "bond_order": 0.47, "charge": -0.95, "hydrogen_bonds_accepted": 1, "angle_from_the_leaving_atom": 93}, {"atoms": "In2–Br6", "group": "Br", "length_ang": 2.663, "bond_order": 0.65, "charge": -0.56, "hydrogen_bonds_accepted": 0, "angle_from_the_leaving_atom": 96}, {"atoms": "In2–O7", "group": "OH₂", "length_ang": 2.348, "bond_order": 0.24, "charge": -0.74, "hydrogen_bonds_accepted": 0, "angle_from_the_leaving_atom": 170}, {"atoms": "In2–O8", "group": "OH₂", "length_ang": 2.347, "bond_order": 0.23, "charge": -0.75, "hydrogen_bonds_accepted": 0, "angle_from_the_leaving_atom": 86}, {"atoms": "In2–O9", "group": "OH", "length_ang": 2.119, "bond_order": 0.48, "charge": -0.95, "hydrogen_bonds_accepted": 1, "angle_from_the_leaving_atom": 91}]}, {"point": "saddle 2", "what": "Between the two ends of its descents, In2–N5 breaks.", "unstable_mode_per_cm": "110i", "that_mode_mostly_changes": ["In2–N5"], "free_energy_at_25_C_kJ_per_mol": {"ωB97M-V": -31.8, "PBE0-D3(BJ)": -23.2, "r²SCAN-D4": -32.7, "LC-ωPBE-D3(BJ)": -21.9, "ωB97M-V in C-PCM": -51.3}, "energy_without_thermal_terms_by_ωB97M-V_kJ_per_mol": -96.5, "centre": "In2", "centre's_charge": 1.39, "centre's_neighbours": [{"atoms": "In2–N5", "group": "NH₃, which leaves", "length_ang": 3.148, "bond_order": 0.08, "charge": -0.84, "hydrogen_bonds_accepted": 1}, {"atoms": "In2–O1", "group": "OH", "length_ang": 2.073, "bond_order": 0.53, "charge": -0.96, "hydrogen_bonds_accepted": 1, "angle_from_the_leaving_atom": 64}, {"atoms": "In2–O3", "group": "OH", "length_ang": 2.072, "bond_order": 0.53, "charge": -0.94, "hydrogen_bonds_accepted": 1, "angle_from_the_leaving_atom": 77}, {"atoms": "In2–O4", "group": "OH₂", "length_ang": 2.319, "bond_order": 0.26, "charge": -0.74, "hydrogen_bonds_accepted": 0, "angle_from_the_leaving_atom": 81}, {"atoms": "In2–Br6", "group": "Br", "length_ang": 2.576, "bond_order": 0.76, "charge": -0.49, "hydrogen_bonds_accepted": 0, "angle_from_the_leaving_atom": 172}, {"atoms": "In2–O8", "group": "OH₂", "length_ang": 2.334, "bond_order": 0.25, "charge": -0.74, "hydrogen_bonds_accepted": 0, "angle_from_the_leaving_atom": 87}]}, {"point": "the products' complex", "molecules": "InH₅O₄Br⁻ + NH₄⁺ + 2 H₂O", "free_energy_at_25_C_kJ_per_mol": {"ωB97M-V": -57.6, "PBE0-D3(BJ)": -54.7, "r²SCAN-D4": -63.8, "LC-ωPBE-D3(BJ)": -51.6, "ωB97M-V in C-PCM": -81.8}, "energy_without_thermal_terms_by_ωB97M-V_kJ_per_mol": -127.0, "centre": "In2", "centre's_charge": 1.42, "centre's_neighbours": [{"atoms": "In2–N5", "group": "NH₄, which leaves", "length_ang": 3.895, "bond_order": 0, "charge": -0.62, "hydrogen_bonds_accepted": 0}, {"atoms": "In2–O1", "group": "OH", "length_ang": 2.099, "bond_order": 0.49, "charge": -0.95, "hydrogen_bonds_accepted": 1}, {"atoms": "In2–O3", "group": "OH", "length_ang": 2.096, "bond_order": 0.49, "charge": -0.95, "hydrogen_bonds_accepted": 1}, {"atoms": "In2–O4", "group": "OH", "length_ang": 2.09, "bond_order": 0.51, "charge": -0.95, "hydrogen_bonds_accepted": 1}, {"atoms": "In2–Br6", "group": "Br", "length_ang": 2.678, "bond_order": 0.64, "charge": -0.57, "hydrogen_bonds_accepted": 0}, {"atoms": "In2–O9", "group": "OH₂", "length_ang": 2.344, "bond_order": 0.24, "charge": -0.76, "hydrogen_bonds_accepted": 0}]}], "barrier": {"at_25_C_kJ_per_mol": {"ωB97M-V": 46.8, "PBE0-D3(BJ)": 45.1, "r²SCAN-D4": 48.5, "LC-ωPBE-D3(BJ)": 48.3, "ωB97M-V in C-PCM": 50.2}, "range_over_the_methods_kJ_per_mol": 5.1, "that_range_as_percent_of_ωB97M-V's_barrier": 11, "by_ωB97M-V_it_runs": "from intermediate 1 to saddle 2", "its_parts_by_ωB97M-V_kJ_per_mol": {"energy_in_a_vacuum": 36.7, "the_continuum": 11.7, "zero_point_energy": -3.1, "thermal_enthalpy": -0.4, "minus_T_times_entropy": 1.9}, "the_same_rise_by_the_structures'_B3LYP-D4_kJ_per_mol": 47.1}, "rates": [{"celsius": 25, "barrier_by_ωB97M-V_kJ_per_mol": 46.8, "log10_of_the_rate_per_second_with_1_mol_per_L_of_etchant_with_its_parts_together": {"ωB97M-V": 4.6, "PBE0-D3(BJ)": 4.9, "r²SCAN-D4": 4.3, "LC-ωPBE-D3(BJ)": 4.3, "ωB97M-V in C-PCM": 4.0}}, {"celsius": 80, "barrier_by_ωB97M-V_kJ_per_mol": 47.4, "log10_of_the_rate_per_second_with_1_mol_per_L_of_etchant_with_its_parts_together": {"ωB97M-V": 5.9, "PBE0-D3(BJ)": 6.1, "r²SCAN-D4": 5.6, "LC-ωPBE-D3(BJ)": 5.6, "ωB97M-V in C-PCM": 5.4}}], "net_reaction": {"about": "That bond's reaction with the neutral reagent, between separate molecules in the continuum with no explicit water, each at 1 mol/L but for water, which is pure. The form of [NH2][In]([OH])([OH])<-[OH2] that is used has NH₃(In) and OH(In) in place of the named form's NH₂(In) and OH₂(In), since none was found that is clearly lower by ωB97M-V. Against eight measured equilibria, ωB97M-V's net reactions are 28 kJ/mol (109%) too favourable for the four in which HF replaces a borate's OH, and 6 (47%) off on average for the rest.", "smiles": "Br + [NH2][In]([OH])([OH])<-[OH2] >> N + [OH][In]([OH])(<-[OH2])[Br]", "free_energy_at_25_C_kJ_per_mol": {"ωB97M-V": -68.9, "PBE0-D3(BJ)": -71.7, "r²SCAN-D4": -69.3, "LC-ωPBE-D3(BJ)": -62.2, "CCSD(T)": -68.0, "ωB97M-V in C-PCM": -68.1}, "energy_without_thermal_terms_by_ωB97M-V_kJ_per_mol": -75.4}, "starts_in_the_search": 11411, "series": ["In(OH)₂(H₂O) bound to an element of group V, in which what changes is the group that leaves", "M(OH)₂(H₂O)–NH₂, in which what changes is the element M", "In(OH)₂(H₂O)–NH₂ with each etchant"], "structures_ang": {"the separate cluster": ["N 0.148 1.613 0.487", "In 0.046 -0.521 -0.181", "O 1.278 -0.662 -1.828", "O 0.830 -1.400 1.512", "O -1.914 -0.905 -0.695", "H 1.111 1.894 0.700", "H -0.203 2.255 -0.230", "H 0.738 -0.627 -2.633", "H 0.808 -2.365 1.423", "H -0.407 1.770 1.335", "H -2.436 -1.052 0.109"], "the reactants' complex": ["O -0.683 -1.091 -1.263", "In -0.262 0.134 0.680", "O 0.372 0.882 2.518", "O 0.872 -1.867 1.086", "N -2.043 -0.955 1.531", "Br 2.365 -2.286 -1.844", "O 1.695 0.650 -0.406", "O -1.270 1.683 -0.337", "O 0.622 2.552 -1.957", "H 0.134 -1.511 -1.626", "H 1.132 1.467 2.385", "H 1.429 -2.159 0.325", "H 1.487 -1.761 1.831", "H -2.911 -0.434 1.377", "H -1.951 -1.098 2.540", "H -2.163 -1.877 1.102", "H 1.461 1.343 -1.086", "H 2.050 -0.118 -0.911", "H -1.557 2.358 0.296", "H 0.414 2.281 -2.864", "H -0.189 2.311 -1.410", "H -1.003 -0.503 -1.967"], "saddle 1": ["O -0.522 -1.707 -0.032", "In -0.080 0.530 0.078", "O 1.399 0.193 1.484", "O 0.060 2.867 0.312", "N -2.020 0.756 1.138", "Br 2.736 1.900 -1.211", "O 1.627 -2.465 1.428", "O -0.459 -1.833 -2.734", "O -0.394 0.719 -1.956", "H 0.211 -2.187 0.435", "H 2.194 0.638 1.144", "H 0.137 3.154 1.238", "H 0.945 3.030 -0.087", "H -2.481 -0.148 1.283", "H -2.669 1.348 0.610", "H -1.899 1.188 2.059", "H 1.649 -1.473 1.557", "H 1.431 -2.838 2.300", "H -0.501 -1.975 -0.988", "H -1.302 -2.029 -3.171", "H -0.457 -0.844 -2.586", "H 0.395 1.172 -2.302"], "intermediate 1": ["O -3.285 0.777 0.257", "In 0.348 0.003 0.823", "O 0.628 -1.831 -2.388", "O -0.943 1.670 1.028", "N 2.242 1.279 0.976", "Br 0.312 -0.731 3.382", "O -1.546 -1.265 0.260", "O 0.283 0.656 -1.431", "O 1.462 -1.643 0.090", "H -3.505 1.164 -0.603", "H 1.371 -1.988 -2.990", "H -0.966 1.953 1.954", "H -2.308 -0.634 0.147", "H 3.051 0.724 1.269", "H 2.137 2.041 1.651", "H 2.477 1.704 0.075", "H 1.007 -1.902 -1.457", "H -1.419 -1.692 -0.603", "H -2.439 1.241 0.555", "H 0.352 -0.169 -1.983", "H -0.566 1.065 -1.662", "H 1.308 -2.419 0.649"], "saddle 2": ["O -0.907 -0.736 -1.520", "In -0.928 -0.234 0.491", "O 0.287 0.567 1.967", "O 0.054 -2.266 1.024", "N 1.827 0.153 -0.982", "Br -3.241 -0.826 1.458", "O 2.215 -1.219 2.217", "O -1.451 1.949 -0.146", "O -2.370 1.224 -2.555", "H 0.037 -0.545 -1.702", "H 0.452 1.504 1.786", "H 0.253 -2.777 0.222", "H 0.931 -2.074 1.458", "H 2.347 -0.417 -0.311", "H 1.912 1.122 -0.667", "H 2.334 0.093 -1.869", "H 2.342 -1.458 3.147", "H 1.597 -0.431 2.220", "H -2.070 2.424 0.431", "H -1.880 1.892 -1.044", "H -1.930 1.624 -3.320", "H -1.810 0.428 -2.307"], "the products' complex": ["O -0.099 0.561 -1.921", "In 1.199 0.727 -0.279", "O 0.394 1.545 1.474", "O 2.898 -0.488 -0.198", "N -2.259 1.111 1.471", "Br 2.448 2.953 -1.089", "O 1.980 -2.945 -0.510", "O -2.205 -0.539 -0.835", "O 0.119 -1.204 0.493", "H -0.153 1.404 -2.395", "H -2.545 0.617 2.323", "H 3.615 -0.101 -0.723", "H -2.805 1.975 1.392", "H -2.436 0.507 0.642", "H -1.210 1.336 1.510", "H 0.628 2.484 1.538", "H 2.477 -2.078 -0.438", "H 2.390 -3.533 0.141", "H -1.502 -0.081 -1.393", "H -2.782 -1.027 -1.440", "H 0.621 -1.987 0.157", "H -0.774 -1.235 0.080"]}, "run_times": ["search by a learned potential (OrbMol-v2) plus a model of solvation, 9 runs (11 to 22 atoms): 42 to 1,270 s each on 16 vCPUs (AMD EPYC, Intel Xeon).", "convergence of saddles, with the descents to their ends, by B3LYP-D4 in C-PCM water, in PySCF, 2 runs (22 atoms): 450 to 577 s each on 8 vCPUs (AMD EPYC, Intel Xeon).", "relaxation of the lowest candidates by B3LYP-D4 in C-PCM water, in PySCF, 6 runs (22 atoms): 158 to 442 s each on 8 vCPUs (AMD EPYC, Intel Xeon).", "vibrations by B3LYP-D4 in C-PCM water, in PySCF, 8 runs (22 atoms): 456 to 971 s each on 16 vCPUs (AMD EPYC, Intel Xeon).", "def2-TZVPD single points in PySCF, in four functionals in SMD water, and in ωB97M-V also in C-PCM and a vacuum, 13 runs (2 to 22 atoms): 14 to 997 s each on 4 vCPUs (AMD EPYC, Intel Xeon).", "relaxation of the lowest candidates by B3LYP-D4 in C-PCM water, in PySCF, 5 runs (2 to 11 atoms): 16 to 217 s each on 4 vCPUs (AMD EPYC, Intel Xeon).", "vibrations by B3LYP-D4 in C-PCM water, in PySCF, 5 runs (2 to 11 atoms): 7 to 268 s each on 4 vCPUs (AMD EPYC, Intel Xeon).", "search by a learned potential (OrbMol-v2) plus a model of solvation, 3 runs (2 to 9 atoms): 14 to 212 s each on 4 vCPUs (AMD EPYC)."]}